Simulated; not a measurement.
{"material": "amorphous Bi₆₃Nb₂₅Al₁₂ oxide", "family": "optical oxide films and glasses", "design": {"base": "Bi", "second": "Nb", "second_percent": 25, "third": "Al", "third_percent": 12, "fourth": null, "fourth_percent": 0}, "nominal_atomic_percent": {"Al": 4.36, "Bi": 22.91, "Nb": 9.09, "O": 63.64}, "method": "One cell of this glass, which learned potentials quenched from the melt and DFT then relaxed. One cell's values scatter about the glass's. Springs kept the hot anions from pairing. So fast a quench leaves more disorder than a real glass has, and the composition may really crystallise or unmix. VASP then calculated the cells in r²SCAN+rVV10 at one k-point, without spin. A cell counts as relaxed if no force is over 0.15 eV/Å. A learned potential proposes how the ions follow a strain or a field, and directions in which it slides are pinned. That can leave one cell's modulus a fifth too high. The moduli are Voigt's averages, an upper bound. Neighbours are counted within 1.32 times the cation's usual distance to its three nearest anions, and their means are over the cations. The mean bond length averages each kind of bond's median. The formation energy is from the elements' crystals and molecules, whose runs had their own cutoff and k-meshes, with no correction. The electrons' responses are plain r²SCAN's. ε∞ and the Born charges are from our DFT code, by perturbation theory on a 3×3×3 mesh, and the ions' part of κ from its r²SCAN+rVV10 forces at one k-point. For the charges and the ions' part, our DFT code first relaxed each cell's atoms and volume again, in r²SCAN+rVV10. ε∞, the other values and any relaxed structure shown are of the cells as VASP had relaxed them. The spectrum is VASP's, of independent electrons on a 2×2×2 mesh, with the empty bands raised by HSE06's shift. Tauc's line is fitted where α is 30,000 to 200,000 per cm, and no gap is given where it ends well below the cells' lowest transitions. The index is at 633 nm, from our DFT code's ε∞, with that spectrum's dispersion.", "check_against_measurements": {"summary": "Against measurements on dense films and bulk glasses of oxides and oxynitrides, this method's mean error, and its root-mean-square error in a change, were: density 1% low and 5% (45 cases); Young's modulus 18% low and 21% (29 cases); index 1% high and 3% (34 cases); dielectric constant κ 3% low and 37% (76 cases); Tauc gap 13% low and 23% (31 cases, and 1 with no value). Over amorphous materials of all sorts, they were 1% high and 2% for 50 bond lengths, and 1% high and 13% for 53 coordination numbers. No formation energy or thermal conductivity was compared. Those cases had ε∞, the Born charges and the forces from VASP, so the index and κ with our DFT code's haven't been compared with measurements.", "properties": {"density": {"bar": "met", "least_change_taken_as_resolved": "12%"}, "Young's modulus": {"bar": "missed, with an error in a change of 21% (23% among films), against a bar of 11% and 64% for predicting no change", "least_change_taken_as_resolved": "26%"}, "refractive index": {"bar": "missed, with an error in a change of 4.1% among films, against a bar of 3.5% and 19% for predicting no change", "least_change_taken_as_resolved": "7%"}, "dielectric constant κ": {"bar": "missed, with an error in a change of 37% (45% among films), against a bar of 15% and 90% for predicting no change", "least_change_taken_as_resolved": "57%"}, "Tauc gap": {"bar": "missed, with an error in a change of 23%, against a bar of 9% and 39% for predicting no change", "least_change_taken_as_resolved": "26%"}, "mean bond length": {"bar": "missed, with an error in a change of 2.7% among films, against a bar of 2% and 22% for predicting no change", "least_change_taken_as_resolved": "4%"}, "mean coordination number": {"bar": "missed, with an error in a change of 13% (15% among films), against a bar of 10% and 69% for predicting no change", "least_change_taken_as_resolved": "17%"}}}, "atoms_in_the_cell": {"Al": 4, "Bi": 23, "Nb": 9, "O": 63}, "density_g_per_cm3": 6.932, "youngs_modulus_gpa": null, "mean_coordination": 5.111, "mean_bond_length_angstrom": 2.16, "formation_energy_ev_per_atom": -2.013, "static_dielectric_constant": 22.965, "refractive_index": 2.222, "tauc_gap_ev": 3.869, "bulk_modulus_gpa": null, "shear_modulus_gpa": null, "electronic_dielectric_constant": 4.654, "hse06_gap_between_levels_at_gamma_ev": 3.994, "failures": [], "structure_from_the_learned_potential": {"cubic_cell_side_angstrom": 11.86, "positions_angstrom": {"Al": [[9.561, 1.367, 3.553], [3.128, 4.624, 3.77], [5.029, 0.607, 6.722], [4.321, 10.577, 8.704]], "Bi": [[0.685, 11.636, 2.58], [9.993, 9.883, 4.04], [5.221, 4.045, 6.551], [2.539, 10.97, 5.365], [7.039, 2.782, 1.964], [3.949, 1.603, 3.341], [2.637, 3.859, 9.526], [6.587, 11.271, 3.967], [11.086, 6.286, 10.023], [8.979, 4.615, 5.355], [5.51, 6.736, 2.524], [2.488, 6.884, 0.082], [0.143, 3.05, 4.428], [4.931, 7.084, 9.371], [2.108, 6.062, 6.943], [7.387, 9.777, 7.87], [11.024, 8.784, 0.548], [8.41, 1.451, 6.726], [1.676, 7.971, 3.504], [10.29, 2.679, 11.515], [7.141, 4.664, 10.084], [7.577, 8.109, 11.483], [11.379, 0.071, 9.596]], "Nb": [[6.53, 1.232, 10.087], [0.702, 4.463, 1.401], [5.209, 8.133, 5.986], [3.965, 9.892, 1.606], [8.741, 11.477, 0.776], [9.372, 5.191, 1.925], [11.653, 9.004, 7.122], [2.13, 10.644, 11.069], [11.001, 3.429, 8.139]], "O": [[8.24, 4.45, 0.604], [2.288, 9.136, 0.61], [8.68, 10.102, 11.402], [1.555, 0.318, 10.134], [10.904, 5.213, 0.638], [5.527, 6.859, 4.634], [10.057, 9.478, 6.291], [7.523, 10.904, 2.032], [6.586, 11.617, 6.66], [4.822, 11.224, 2.625], [1.092, 8.388, 5.925], [11.754, 8.73, 2.577], [9.583, 2.641, 4.802], [7.299, 0.899, 11.741], [5.364, 2.169, 7.406], [11.322, 7.622, 8.334], [10.524, 1.739, 7.451], [7.976, 1.399, 8.986], [10.207, 10.919, 1.901], [7.072, 8.505, 6.224], [0.822, 4.335, 8.529], [4.074, 7.046, 7.078], [3.941, 3.321, 4.659], [2.389, 5.742, 4.887], [4.357, 0.441, 5.071], [9.709, 4.268, 9.092], [8.931, 11.821, 4.402], [2.397, 10.129, 3.249], [1.975, 0.907, 4.013], [0.154, 2.735, 0.885], [8.997, 6.894, 2.176], [10.897, 4.367, 6.436], [3.876, 8.062, 2.517], [1.444, 6.329, 1.895], [3.701, 11.604, 7.468], [5.277, 9.326, 7.892], [6.451, 1.527, 3.66], [3.197, 9.798, 9.788], [8.051, 4.286, 3.191], [0.566, 7.466, 11.25], [5.843, 5.341, 8.499], [4.29, 9.458, 5.19], [9.49, 7.284, 10.911], [8.825, 1.671, 1.966], [3.193, 11.464, 0.509], [5.503, 11.609, 9.57], [5.807, 2.941, 10.396], [0.452, 10.462, 7.975], [1.769, 3.756, 2.935], [11.28, 1.477, 3.241], [7.783, 3.533, 6.682], [11.536, 2.319, 9.819], [10.151, 0.604, 11.509], [11.787, 10.859, 4.399], [7.08, 8.211, 9.467], [4.255, 5.142, 2.532], [10.972, 4.503, 3.094], [6.079, 6.164, 11.132], [1.75, 4.689, 11.722], [2.953, 5.919, 9.638], [0.189, 10.306, 11.21], [3.238, 4.246, 7.419], [5.258, 9.227, 0.561]]}}, "structure_relaxed_by_dft": {"cubic_cell_side_angstrom": 11.742, "positions_angstrom": {"Al": [[9.488, 1.426, 3.529], [3.028, 4.496, 3.786], [5.067, 0.646, 6.634], [4.35, 10.515, 8.591]], "Bi": [[0.621, 11.25, 2.508], [9.771, 9.799, 4.047], [5.301, 4.188, 6.544], [2.621, 10.754, 5.39], [6.957, 2.793, 1.806], [4.051, 1.553, 3.272], [2.637, 3.773, 9.569], [6.545, 11.111, 3.977], [10.868, 6.195, 9.874], [9.101, 4.718, 5.142], [5.406, 6.522, 2.499], [2.431, 6.655, 0.142], [0.672, 2.394, 4.71], [4.854, 7.176, 9.315], [2.057, 5.956, 6.946], [7.406, 9.712, 7.782], [10.89, 8.703, 0.481], [8.175, 1.713, 6.648], [1.662, 7.783, 3.544], [10.144, 2.652, 11.311], [7.302, 4.872, 9.965], [7.387, 8.07, 11.502], [11.257, 0.031, 9.462]], "Nb": [[6.495, 1.331, 9.986], [0.472, 4.374, 1.533], [5.218, 7.984, 5.941], [3.902, 9.728, 1.637], [8.643, 11.395, 0.745], [9.163, 5.261, 1.729], [11.454, 9.024, 7.087], [2.18, 10.537, 10.944], [10.941, 3.378, 7.979]], "O": [[8.093, 4.239, 0.431], [2.332, 9.021, 0.539], [8.633, 10.059, 11.226], [1.576, 0.3, 9.998], [10.699, 5.092, 0.407], [5.507, 6.638, 4.633], [9.812, 9.46, 6.27], [7.49, 10.689, 2.006], [6.576, 11.462, 6.553], [4.816, 11.091, 2.571], [0.929, 8.093, 6.033], [0.087, 8.848, 2.344], [9.243, 2.676, 4.715], [7.233, 0.983, 11.695], [5.639, 2.188, 7.211], [10.993, 7.978, 8.553], [10.402, 1.733, 7.235], [7.994, 1.587, 8.962], [10.13, 10.818, 1.901], [7.075, 8.345, 6.175], [0.841, 4.281, 8.507], [3.964, 7.036, 7.04], [3.814, 3.198, 4.691], [2.444, 5.736, 4.858], [4.397, 0.354, 5.0], [9.658, 4.225, 8.952], [8.838, 11.738, 4.358], [2.448, 9.995, 3.224], [1.997, 0.811, 4.089], [0.019, 2.646, 0.983], [8.884, 7.024, 1.853], [10.956, 4.366, 6.311], [3.717, 7.841, 2.553], [1.314, 6.173, 2.034], [3.702, 11.587, 7.392], [5.23, 9.249, 7.724], [6.348, 1.501, 3.607], [3.239, 9.693, 9.648], [7.807, 4.491, 2.992], [0.5, 7.307, 11.212], [5.909, 5.569, 8.334], [4.355, 9.291, 5.038], [8.865, 6.63, 10.513], [8.79, 1.709, 1.927], [3.263, 11.332, 0.504], [5.536, 11.545, 9.414], [5.673, 2.94, 10.253], [0.546, 10.542, 7.653], [1.558, 3.629, 3.134], [11.224, 1.385, 3.364], [7.772, 3.885, 6.609], [11.463, 2.235, 9.635], [10.101, 0.557, 11.378], [11.68, 10.581, 4.42], [6.829, 8.372, 9.5], [4.12, 4.909, 2.475], [10.608, 4.693, 2.888], [6.03, 6.226, 11.091], [1.644, 4.554, 0.02], [2.903, 5.853, 9.69], [0.228, 10.198, 11.11], [3.305, 4.17, 7.476], [5.237, 8.91, 0.703]]}}, "notes_on_the_results": {"why_null": "Values of youngs_modulus_gpa, bulk_modulus_gpa and shear_modulus_gpa that aren't known to be sound are left out."}, "run_times": ["r²SCAN response to a field in our DFT code, 8 runs (99 atoms): 32 to 41 s each on one H100.", "r²SCAN+rVV10 relaxation in our DFT code, 4 runs (99 atoms): 82 to 229 s each on 8 vCPUs (AMD EPYC, Intel Xeon).", "r²SCAN+rVV10 force constants in our DFT code, along moves proposed by the learned potential PET-MAD-S 1.6, 4 runs (99 atoms): 179 to 493 s each on 8 vCPUs (AMD EPYC, Intel Xeon)."]}